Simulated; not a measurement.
{"formula": "La8Ga2Al", "space_group": "Immm", "property": "orbital make-up of the electronic states", "method": {"name": "r²SCAN, with Löwdin's projections of the states", "program": "our DFT code", "known_error": "In our tests on 61 crystals, our DFT code and VASP agreed within 0.05 eV on a centre and 1 point on a share nine times in ten, but another choice of orbitals often changes a share by 10 to 60% of itself, and typically moves a centre by 0.1 eV, or by 0.3 for an early metal's d and 0.7 for a metal's p."}, "notes": ["Our DFT code projects the states on free atoms' orbitals, made orthogonal by Löwdin's method, and our own script averages over energy, so counts and shares are approximate.", "A shell's centre is the mean energy of the middle 80% of its filled states, over all its element's atoms, and its marks are the means around their 10% and 90% points. Its count includes its share of the bonds, so a formally empty shell has one too.", "Energies are from the Fermi level, and states are counted down to −12 eV, or −17 for La 5d, Ga 4s, Ga 4p and Al 3p. A shell may have gaps between its marks, so its centre is a mean and needn't be a level. Weight in a distant band can pull a mark far out, and the centre too.", "Densities of states are of both spins, and are converged to about 5%, except beside narrow peaks and in dips. Those at the Fermi level are averaged over about 0.1 eV, so beside a steep edge they take in its tail.", "The rest of the states lies in shells that aren't named, such as most elements' outer s, or in no orbital, as between the atoms. Most metals' empty p shells aren't projected on, so their neighbours' counts and shares take in part of that weight.", "The d shell of La is wide enough to take in part of the neighbours' states, so its weight in the filled states and at the Fermi level can be too high.", "The f shell of La is empty in the free atom, so its count is mixed in from other states, and its weight in the filled states and at the Fermi level depends much on the projection."], "values": {"filled_shells": {"La 5d": {"electrons_per_atom": 2.3, "centre_eV": -1.24, "lower_mark_eV": -3.8, "upper_mark_eV": -0.2}, "La 4f": {"electrons_per_atom": 0.1, "centre_eV": -0.85, "lower_mark_eV": -2.4, "upper_mark_eV": -0.1}, "Ga 4s": {"electrons_per_atom": 1.2, "centre_eV": -5.93, "lower_mark_eV": -6.2, "upper_mark_eV": -5.2}, "Ga 4p": {"electrons_per_atom": 2.1, "centre_eV": -1.46, "lower_mark_eV": -2.2, "upper_mark_eV": -0.5}, "Al 3p": {"electrons_per_atom": 2.0, "centre_eV": -1.42, "lower_mark_eV": -2.2, "upper_mark_eV": -0.5}}, "states_at_the_fermi_level_per_eV_per_atom": 1.06, "mean_states_per_eV_per_atom_in_ranges_from_the_fermi_level": {"−1.5 to 0 eV": 1.03, "−0.3 to 0 eV": 1.0, "0 to 0.3 eV": 1.18, "0 to 1.5 eV": 1.47}, "shares_at_the_fermi_level_percent": {"La 5d": 72, "La 4f": 9, "Ga 4p": 7, "Al 3p": 4, "Ga 4s": 1, "the rest": 8}, "states_at_the_fermi_level_per_eV_per_atom_of_its_element": {"La 5d": 1.04, "La 4f": 0.14, "Ga 4s": 0.041, "Ga 4p": 0.39, "Al 3p": 0.45}}, "structure": {"cell": {"a": 5.029, "b": 8.823, "c": 15.233}, "sites": [["La", "4g", 0, 0.3325, 0], ["La", "4i", 0, 0, 0.1439], ["La", "8l", 0, 0.2262, 0.3451], ["Ga", "4j", 0.5, 0, 0.3052], ["Al", "2b", 0, 0.5, 0.5]], "relaxed_in": "r²SCAN", "starting_structure": "a calculated one from the Alexandria database"}, "ground_state": {"method": "r²SCAN", "program": "our DFT code", "energy_above_hull_meV_per_atom": 76, "magnetic_order": "none"}, "notes_on_the_results": {"notes": ["Within 1.5 eV of the Fermi level the density of states, per eV and atom and averaged over about 0.1 eV, is highest (1.95) at the upper end of that range. Within 1.5 eV of the Fermi level it is lowest (0.74) at −0.75 eV."]}, "run_times": {"this_property": ["Our DFT code, r²SCAN single point with density of states (11 atoms, 8×8×8 k-mesh, 14×14×14 k-mesh for the density of states): 89 s on 16 vCPUs (AMD EPYC)."]}}